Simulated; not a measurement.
{"formula": "Cs2Hg2ThS5", "space_group": "P2/c", "property": "relaxed structure and formation energy", "method": {"name": "r²SCAN+rVV10", "program": "our DFT code"}, "notes": ["A learned potential took the relaxation's first steps, and DFT finished it. No distortion of lower symmetry was looked for, except any that an order of spins or orbitals brings, so the crystal may be unstable against one.", "The values with spin–orbit coupling rest on a further run, with no atom moved. All the others leave it out. In our tests on ThN and ThTe, the coupling raised the formation energy by 0.01 eV per atom in our DFT code, but by 0.06 and 0.03 in VASP.", "The hull is built from a list of measured and predicted phases of these elements, in the same method. Most of those were relaxed by a learned potential and then loosely by DFT, which in a few left the potential's cell as it was.", "In our tests the cohesive energies of Th to Cm missed by up to 1 eV per atom.", "A label such as S1 counts that element's sites, in the structure's order.", "Our list of phases has no other structure of this formula, so none was compared.", "Thorium has no stable isotope, so this crystal is radioactive.", "The gap in r²SCAN+rVV10 is typically 20 to 30% too narrow, by our tests."], "values": {"formation_energy_eV_per_atom": -1.305, "energy_above_hull_meV_per_atom": 5, "cohesive_energy_eV_per_atom": 3.78, "band_gap_eV": 2.5, "gap_is_direct": true, "least_direct_gap_eV": 2.5, "density_g_per_cm3": 5.76, "volume_Å3_per_atom": 30.52, "magnetic_order": "none", "formation_energy_with_spin_orbit_eV_per_atom": -1.31, "band_gap_with_spin_orbit_eV": 2.49, "least_direct_gap_with_spin_orbit_eV": 2.49, "dimensions_of_bonding": 3, "is_polar": false, "nearest_neighbours_Å": {"Hg–S": 2.38, "Th–S": 2.8, "Cs–S": 3.44}, "neighbours": {"Cs": "8 S at 3.44 to 4.24 Å, 2 Hg at 3.89 and 4.08 Å and 2 Cs at 4.20 Å", "Hg": "4 S (2 at 2.38 to 2.39 and 2 at 2.95 to 2.96 Å, the nearest two 160° apart) [HgS₄, with angles of 84 to 160°; 1 more S at 3.50 Å]", "Th": "6 S (4 at 2.80 and 2 at 2.82 Å) [ThS₆ octahedron, angles 83 to 97°]", "S1": "2 Hg at 2.38 Å (113° apart) and 2 Cs at 3.44 Å", "S2": "2 Th at 2.80 Å, 1 Hg at 2.96 Å and 3 Cs (1 at 3.55, 1 at 3.56 and 1 at 3.79 Å)", "S3": "2 Hg at 2.39 and 2.95 Å, 1 Th at 2.82 Å and 3 Cs (1 at 3.45, 1 at 3.50 and 1 at 4.24 Å)"}, "shortest_distances_of_other_pairs_Å": {"Hg–Th": 3.69, "Hg–Hg": 3.96}, "lowest_mixture_of_other_formulas": [{"formula": "Cs2Hg3S4", "space_group": "Ibam", "share_of_atoms": 0.6, "formation_energy_eV_per_atom": -0.75, "structure_is_from": "the Materials Project"}, {"formula": "Cs2Th2S5", "space_group": "Cmce", "share_of_atoms": 0.3, "formation_energy_eV_per_atom": -2.089, "structure_is_from": "Alexandria"}, {"formula": "ThS2", "space_group": "Pnma", "share_of_atoms": 0.1, "formation_energy_eV_per_atom": -2.329, "structure_is_from": "the Materials Project"}], "energy_above_that_mixture_meV_per_atom": 5}, "structure": {"cell": {"a": 9.961, "b": 4.202, "c": 15.906, "beta": 113.55}, "sites": [["Cs", "4g", 0.2563, 0.2219, 0.0503], ["Hg", "4g", 0.3566, 0.1256, 0.8076], ["Th", "2e", 0, 0.2698, 0.25], ["S", "2f", 0.5, 0.5601, 0.25], ["S", "4g", 0.0659, 0.2299, 0.6567], ["S", "4g", 0.2888, 0.2896, 0.3854]], "relaxed_in": "r²SCAN+rVV10", "before_relaxation": {"source": "a guess, made by putting other elements into another crystal's structure, and relaxing or resizing it with learned potentials", "space_group": "P2/c", "cell": {"a": 10.165, "b": 4.224, "c": 15.971, "beta": 112.02}, "sites": [["Cs", "4g", 0.2446, 0.24, 0.0476], ["Hg", "4g", 0.3651, 0.1222, 0.8108], ["Th", "2e", 0, 0.257, 0.25], ["S", "2f", 0.5, 0.5594, 0.25], ["S", "4g", 0.067, 0.2425, 0.6571], ["S", "4g", 0.2814, 0.2764, 0.3829]]}}, "notes_on_the_results": {"notes": ["Through its 4 S, Hg shares edges with 2 Th, and corners with 3 Hg (Hg–S–Hg 103 to 113°). Through its 6 S, Th shares edges with 4 Hg and 2 Th. That count leaves out Cs.", "The formation energy is relative to bcc Cs, solid Hg, fcc Th and orthorhombic S₈.", "No moments survive from a start with parallel spins.", "The band gap is direct, at Γ. The valence bands are as high at the zone-boundary point k = (0.5, 0, 0), to within 0.01 eV. Here k is in the reciprocal axes of the conventional cell."], "on_the_method": {"known_error": "On compounds with a large volume per atom in our tests, it missed measured formation enthalpies by 0.06 eV per atom and volumes by 1.7% on average. Its competing phases and elements may have used any of our builds. Put on one zero, their energies agreed within 0.13 meV per atom in nine of ten, but about one magnetic run in fifty ended in another state."}}, "run_times": {"relaxation_and_ground_state": ["The learned potential PET-MAD, first guess at the structure, which DFT may not use (20 atoms): 8 s on 4 vCPUs (Intel Xeon).", "Our DFT code, r²SCAN+rVV10 single point, 2 runs (20 atoms): 10 s (60 k-points) and 18 s (18 k-points, spin-polarised) on 16 vCPUs (Intel Xeon).", "Our DFT code, r²SCAN+rVV10 single point (20 atoms, 15 k-points): 14 s on 4 vCPUs (Intel Xeon).", "Our DFT code, r²SCAN+rVV10 relaxation (20 atoms, 18 k-points, 7 steps): 11 s on 16 vCPUs (AMD EPYC).", "Our DFT code, r²SCAN+rVV10 single point with band energies, 3 runs (20 atoms, 18 k-points): from 5 s (bands at 15 k-points) to 17 s (bands at 54 k-points) on 16 vCPUs, summing to 27 s.", "Our DFT code, r²SCAN+rVV10+SOC single point with band energies (20 atoms, 15 k-points, bands at 12 k-points): 11 s on 16 vCPUs (AMD EPYC).", "Together these used 22 vCPU-minutes."]}}